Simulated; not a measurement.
{"formula": "InAl3N4", "space_group": "Cm", "property": "point defect", "of": {"defect": "interstitial N"}, "method": {"name": "HSE06 supercell at one k-point, with the atoms held where r²SCAN left them after a search in PBEsol, and corrected for its size", "program": "VASP 6.6.1, with our DFT code for the band gap and the permittivities, and pydefect 0.10.1 for the correction", "known_error": "This sort of defect wasn't checked systematically, but donors' levels deeper than 0.1 eV were 0.3 eV from measured ones on average, and anion vacancies' 0.5 eV."}, "notes": ["Charges from +3 to −3 were calculated, in a supercell of 72 atoms whose images lie 9.6 Å apart. There, at one mean-value k-point, away from Γ, VASP relaxed 24 defect structures with PBEsol, and then, with r²SCAN, the best at each charge that the defect held. A relaxation stops, often at its first step in the second functional, once it is predicted to gain under 4 meV more in the first or 8 meV in the second, and that gain is counted. One that runs out of steps may have up to 50 meV left. The size correction (after Kumagai and Oba) uses a static permittivity of 8.7 to 9.7 by axis.", "Each charge's spin was chosen in PBEsol, at a k-point that splits degenerate levels, so a higher one may be the true one. Only its likeliest places were calculated, so a lower one may have been missed. Only the nearest neighbours are listed, so longer bonds may be left out.", "The remaining notes are on the crystal's structure and ground state.", "The gap in r²SCAN is typically 20 to 30% too narrow, by our tests."], "caution": "Some of these results are doubtful; see the notes after them.", "structure": {"cell": {"a": 11.774, "b": 3.202, "c": 5.575, "beta": 117.84}, "sites": [["In", "2a", 0, 0, 0], ["Al", "2a", 0.2443, 0, 0.5813], ["Al", "2a", 0.4968, 0, 0.5036], ["Al", "2a", 0.7546, 0, 0.0932], ["N", "2a", 0.2037, 0, 0.2049], ["N", "2a", 0.4232, 0, 0.734], ["N", "2a", 0.6861, 0, 0.6944], ["N", "2a", 0.9375, 0, 0.2983]], "relaxed_in": "r²SCAN", "starting_structure": "an ordered model of a disordered alloy, made by putting other elements into a structure from the Materials Project or the Crystallography Open Database and relaxing it with the learned potential PET-OMat"}, "values": {"host_band_gap_eV": 3.5, "stable_charges": [2, 1, 0, -1], "transition_levels": [{"charges": "+2/+1", "above_valence_band_eV": 0.29, "below_conduction_band_eV": 3.21}, {"charges": "+1/0", "above_valence_band_eV": 1.67, "below_conduction_band_eV": 1.83}, {"charges": "0/-1", "above_valence_band_eV": 2.38, "below_conduction_band_eV": 1.12}]}, "ground_state": {"method": "r²SCAN", "program": "our DFT code", "energy_above_hull_meV_per_atom": 85, "magnetic_order": "none"}, "repeats": [{"of": "the study of a defect in HSE06", "report": ["Our DFT code repeated one HSE06 run for each charge that counts, on the structure that was picked from VASP's runs, with its own PAW files. Counting from the valence-band top, it has (+2/+1) at 0.34 eV (0.29 eV); (+1/0) at 1.69 eV (1.67 eV); (0/−1) at 2.40 eV (2.38 eV). VASP's values are in brackets. The gap, the step from the supercell's k-point to the true valence-band top and the permittivity weren't repeated. Our DFT code's orbitals weren't examined, so VASP's runs decide which states count."], "run_times": {"this_calculation": ["Our DFT code, HSE06 single point, 6 runs (1 k-point): from 20 s (73 atoms, charged cell) to 64 s (73 atoms, spin-polarised, charged cell) on 16 vCPUs (AMD EPYC), summing to 4.6 min.", "pydefect, finite-size charge corrections, 4 runs: 2 s each on 4 vCPUs (Intel Xeon), summing to 8 s.", "Our DFT code, r²SCAN single point with band energies (8 atoms, 225 k-points, bands at 26 k-points): 8 s on 4 vCPUs (AMD EPYC).", "Together these used 75 vCPU-minutes."]}}], "notes_on_the_results": {"notes": ["VASP then ran HSE06 on five of the defect's structures and on the perfect cell, with the atoms held. Those are the states that were stable in r²SCAN or might become so, and the hybrid hasn't tested any other charge. The valence-band top is the perfect cell's highest level, moved by r²SCAN's step from its k-point to the true top, and the gap of 3.5 eV is HSE06's by our DFT code.", "As the Fermi level rises through the gap, the defect's charge goes from +2 to +1, then 0, then −1. (+2/+1) lies 0.29 eV above the valence-band top and 3.21 eV below the conduction-band bottom. (+1/0) lies 1.67 eV above the valence-band top and 1.83 eV below the conduction-band bottom. (0/−1) lies 2.38 eV above the valence-band top and 1.12 eV below the conduction-band bottom.", "Counting from the valence-band top, the study from r²SCAN's energies, in the same gap, has (+2/+1) at 0.32 eV; (+1/0) at 1.72 eV; (0/−1) at 2.42 eV.", "At a charge of −1, it has 1 N at 1.51 Å and 1 Al at 1.84 Å, and one N atom has moved 0.7 Å away from it. At a charge of 0, with one unpaired electron and 62% of the atoms' spin on one N, it has 1 N at 1.40 Å, and one N atom has moved 0.7 Å away from it. At a charge of +1, with two unpaired electrons and 84% of the atoms' spin on two N, it has 1 N at 1.31 Å, and one N atom has moved 0.7 Å away from it. At a charge of +2, with one unpaired electron and 65% of the atoms' spin on one N, it has 1 N at 1.21 Å, and one Al atom has moved 0.8 Å away from it.", "At a charge of +3, HSE06 leaves a force of 2.3 eV/Å, net of any in the perfect cell, on an atom of a localised state that misses being stable by 0.44 eV, so that state might gain up to some tenths of an eV by relaxing.", "That near the valence-band top, and at so high a charge, (+2/+1) may not lie in the gap at all, given the error of the correction for the cell's size.", "HSE06 often makes so wide a gap too narrow, by a few tenths of an eV or, in the widest, by over 2 eV, so levels may lie further from one edge or both than is given, and one just inside the true gap may be missed."]}, "run_times": {"this_property": ["Our DFT code, r²SCAN single point (8 atoms, 96 k-points): 5 s on 4 vCPUs (AMD EPYC).", "Our DFT code, HSE06 single point with band energies (8 atoms, 108 k-points, bands at 1 k-point): 18 s on 16 vCPUs (AMD EPYC).", "Our DFT code, r²SCAN single point with band energies (8 atoms, 225 k-points, bands at 4 k-points): 6 s on 4 vCPUs (AMD EPYC).", "Our DFT code, r²SCAN DFPT Γ-point phonons, permittivity and Born charges with their ground state (8 atoms, 160 k-points, further k-points of its own for the field's response): 17 s on 16 vCPUs (AMD EPYC).", "pydefect, finite-size charge corrections, 32 runs: 2 s each on 4 vCPUs (Intel Xeon), summing to 64 s.", "Its runs, timed or not, include those on the perfect crystal, and the semilocal search for the defect's structures."]}}